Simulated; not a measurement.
{"formula": "Pd3Pt5", "space_group": "P4/mmm", "property": "electric field gradients and quadrupole couplings", "method": {"name": "r²SCAN", "program": "dft", "known_error": "In our tests on 74 crystals, none a known magnet or with a U, 83 quadrupole couplings lay typically 10% from the measured ones, but small ones can be far off, and in four salts with nearly degenerate d orbitals Fe's Mössbauer splittings were mostly 1.6 to 3 times too large."}, "notes": ["Spin–orbit coupling is left out, which can move the gradients at and beside Pt. In our tests it moved some heavy elements' by next to nothing, and Bi's in Bi₂Se₃ by over half.", "The gradients are those of the magnetic state, whose order, uneven filling of the orbitals or slight distortion can give a site a gradient or an asymmetry that the structure's symmetry forbids."], "caution": "Some of these results are doubtful; see the notes after them.", "values": {"sites": null}, "structure": {"cell": {"a": 2.771, "c": 15.78}, "sites": [["Pd", "1a", 0, 0, 0], ["Pd", "2h", 0.5, 0.5, 0.3753], ["Pt", "1b", 0, 0, 0.5], ["Pt", "2g", 0, 0, 0.2506], ["Pt", "2h", 0.5, 0.5, 0.1249]], "relaxed_in": "r²SCAN", "starting_structure": "a calculated one from the Alexandria database"}, "ground_state": {"method": "r²SCAN", "program": "dft", "energy_above_hull_meV_per_atom": 13, "magnetic_order": "ferromagnetic", "kind_of_order_is_decided_in_this_method": false}, "notes_on_the_results": {"notes": ["The gradients are for atoms at rest. Vzz is the tensor's principal value of largest size, in 10²¹ V/m², and η its asymmetry. A site's number counts its element's sites in the structure's order. None is given as a value, since a gradient at Pt didn't settle.", "The gradient at Pt1 didn't settle, since its Vzz of about −0.03 changes by 0.08 on a coarser mesh of k-points.", "The gradient at Pt2 didn't settle, since its Vzz of about +0.27 changes by 0.14 on a coarser mesh of k-points.", "At Pt3, Vzz = −0.182 along c and η = 0. A coarser mesh of k-points changes it by 20%.", "By Löwdin's projections, Pt3's d orbitals hold 8.94 electrons, and dxy + dx²−y² − (dxz + dyz)/2 − dz² is −0.04, with z along the axis of Vzz. These counts move charge from anions to cations, so they compare only between sites with like neighbours, and to about 0.03 electron. A positive imbalance makes Vzz more positive, but uneven p orbitals, which aren't counted, often outweigh it.", "Vzz at other sites: Pd1 +1.47, Pd2 +1.55.", "At another element's site that isn't called unsure, a coarser mesh of k-points may change the gradient by up to a quarter, or by 0.04 × 10²¹ V/m² where it is small.", "The remaining notes are on the crystal's structure and ground state.", "The crystal lies 13 meV per atom above another structure of this formula, one from Alexandria in space group R-3m.", "The magnetic order is undecided, since the lowest states are too close to rank with confidence. DFT often gives a metal weak moments that the real one lacks, so this one's may not be real.", "The ground state leaves out spin–orbit coupling, which is strong on Pt, and can change or remove the moments, and with them the order and any gap."]}, "run_times": {"this_property": ["r²SCAN single point with electric field gradients, 2 runs (8 atoms, spin-polarised, 800 eV cutoff): 58 s (1,536 k-points) and 1.9 min (3,528 k-points) on 16 vCPUs (AMD EPYC).", "r²SCAN single point (8 atoms, 784 k-points, spin-polarised): 78 s on 4 vCPUs (AMD EPYC).", "Together these used 50 vCPU-minutes."]}}